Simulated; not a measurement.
{"formula": "Y2AuZn4Al3", "space_group": "P-4m2", "property": "electric field gradients and quadrupole couplings", "method": {"name": "r²SCAN", "program": "dft", "known_error": "These runs use's own PAW data, which differ from the ground state's."}, "notes": ["The gradients are for atoms at rest. Vzz is the tensor's principal value of largest size. A coupling is the size of eQVzz/h, for the isotope's tabulated quadrupole moment Q (Stone, IAEA, INDC(NDS)-0833, 2021). A site's number counts its element's sites in the structure's order.", "Spin–orbit coupling is left out, which can move the gradients at and beside Au. In our tests it moved some heavy elements' by next to nothing, and Bi's in Bi₂Se₃ by over half."], "caution": "Some of these results are doubtful; see the notes after them.", "structure": {"cell": {"a": 4.144, "c": 10.747}, "sites": [["Y", "2g", 0, 0.5, 0.2535], ["Au", "1a", 0, 0, 0], ["Zn", "1c", 0.5, 0.5, 0.5], ["Zn", "1d", 0, 0, 0.5], ["Zn", "2g", 0, 0.5, 0.8576], ["Al", "1b", 0.5, 0.5, 0], ["Al", "2g", 0, 0.5, 0.6338]], "relaxed_in": "r²SCAN", "starting_structure": "a calculated one from the Alexandria database"}, "values": {"sites": {"Y": {"Vzz_1e21_V_per_m2": 3.66, "asymmetry": 0.03}, "Au": {"Vzz_1e21_V_per_m2": -7.24, "asymmetry": 0.0, "Vzz_axis": "along c", "isotope": "197Au", "quadrupole_coupling_size_MHz": 95.7, "highest_NQR_line_MHz": 47.9}, "Zn1": {"Vzz_1e21_V_per_m2": -3.06, "asymmetry": 0.0, "isotope": "67Zn", "quadrupole_coupling_size_MHz": 9.02, "highest_NQR_line_MHz": 2.71}, "Zn2": {"Vzz_1e21_V_per_m2": -2.71, "asymmetry": 0.0, "isotope": "67Zn", "quadrupole_coupling_size_MHz": 7.99, "highest_NQR_line_MHz": 2.4}, "Zn3": {"Vzz_1e21_V_per_m2": -0.89, "asymmetry": 0.75, "isotope": "67Zn", "quadrupole_coupling_size_MHz": 2.62, "highest_NQR_line_MHz": 0.722}, "Al1": {"Vzz_1e21_V_per_m2": -1.11, "asymmetry": 0.0, "isotope": "27Al", "quadrupole_coupling_size_MHz": 3.94, "highest_NQR_line_MHz": 1.18}, "Al2": {"Vzz_1e21_V_per_m2": -0.06, "asymmetry": 0.98, "isotope": "27Al", "quadrupole_coupling_size_MHz": 0.213, "highest_NQR_line_MHz": 0.057}}}, "ground_state": {"method": "r²SCAN", "program": "dft", "energy_above_hull_meV_per_atom": 78, "magnetic_order": "none"}, "notes_on_the_results": {"notes": ["By Löwdin's projections in the DFT code, Au's d orbitals hold 9.65 electrons, and dxy + dx²−y² − (dxz + dyz)/2 − dz² is −0.01, with z along the axis of Vzz. These counts move charge from anions to cations, so they compare only between sites with like neighbours, and to about 0.03 electron. A positive imbalance makes Vzz more positive, but uneven p orbitals, which aren't counted, often outweigh it.", "The gradient at Au is less sure than the known error says. Those of linear gold(I) were 11 to 38% too small, and those of square-planar gold(III) up to 1.9 mm/s off, most of all where the measured one is near zero.", "At Y, Zn1, Zn2, Zn3, Al1 and Al2, a coarser mesh of k-points may change the gradient by up to a quarter, or by 0.04 × 10²¹ V/m² where it is small.", "Where the asymmetry is near 1, Vzz's sign and axis say little."]}, "run_times": {"this_property": ["r²SCAN single point with electric field gradients (10 atoms, 2,250 k-points): 2.3 min on 4 vCPUs (Intel Xeon).", "r²SCAN single point with electric field gradients on a coarser k-mesh as a check (10 atoms, 968 k-points): 43 s on 4 vCPUs (Intel Xeon).", "r²SCAN single point (10 atoms, 486 k-points): 41 s on 4 vCPUs (Intel Xeon).", "Together these used 15 vCPU-minutes."]}}